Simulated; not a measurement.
{"formula": "Cu2ZrIn", "space_group": "Fm-3m", "property": "Raman spectrum", "method": {"name": "harmonic modes at Γ, from force constants by perturbation theory in r²SCAN", "program": "The DFT code, with our own scripts for the modes and their symmetries", "known_error": "In our tests on 8 metals, half of 23 measured Raman lines were met within 2.1%, but three were 13 to 15% off."}, "notes": ["The lines' areas aren't calculated.", "The k-points can move a metal's low modes far: in our tests a denser mesh raised one by half in one metal, and made a large imaginary one real in another."], "caution": "Some of these results are doubtful; see the notes after them.", "structure": {"cell": {"a": 6.386}, "sites": [["Cu", "8c", 0.25, 0.25, 0.25], ["Zr", "4a", 0, 0, 0], ["In", "4b", 0.5, 0.5, 0.5]], "relaxed_in": "r²SCAN", "starting_structure": "a measured one from the Crystallography Open Database"}, "values": {"lines_allowed_by_symmetry": 1, "strongest_line_cm-1": 132, "strongest_line_percent_of_area": null, "strongest_line_efficiency_1e-9_per_cm_per_sr": null, "total_efficiency_1e-9_per_cm_per_sr": null, "lines": [{"frequency_cm-1": 132, "symmetry": "T2g", "kinetic_energy_and_motion": "Cu 100%"}], "optical_modes_by_where_symmetry_allows_them": {"Raman": "T2g", "infrared": "2T1u"}}, "ground_state": {"method": "r²SCAN", "program": "dft", "energy_above_hull_meV_per_atom": 0, "magnetic_order": "none"}, "notes_on_the_results": {"notes": ["In r²SCAN the crystal has no gap, so any laser would be in resonance.", "A separate calculation of its harmonic spectrum, by frozen waves, found no imaginary mode at its own wavevectors."]}, "run_times": {"this_property": ["r²SCAN DFPT Γ-point phonons with their ground state (4 atoms, 15×15×15 k-mesh): 2.4 min on 16 vCPUs (AMD EPYC)."]}}